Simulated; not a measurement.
{"formula": "Zr3VFe8", "space_group": "R3m", "property": "plasma frequency and Fermi velocity", "method": {"name": "r²SCAN", "program": "The DFT code and BoltzTraP2 26.3.1", "known_error": "In our tests on 28 metals, its plasma frequencies missed the measured ones by 13% in the median and were mostly too high, most of all in the magnets Fe and FeSn, at 1.7 and 2.6 times the measured."}, "notes": ["BoltzTraP2 interpolated the bands from 2480 irreducible k-points. The sums over the Fermi surface are at 300 K, without spin–orbit coupling. The plasma frequency is Drude's, unscreened. All electrons are taken to have one mean free path λ, which isn't calculated. Correlations that make electrons heavier are left out.", "These are the figures of the magnetic order that is given, and can change much with that order.", "The remaining notes are on the crystal's structure and ground state.", "r²SCAN puts the magnetic metals Cr, Fe and Co too low in energy beside many of their compounds, so one that has been made can seem unstable, most of all where that element is among its competing phases.", "r²SCAN can give a metal moments that are too large, or that the real one lacks, and can choose the wrong order."], "structure": {"cell": {"a": 4.963, "c": 24.284}, "sites": [["Zr", "3a", 0, 0, 0], ["Zr", "3a", 0, 0, 0.1268], ["Zr", "3a", 0, 0, 0.505], ["V", "3a", 0, 0, 0.6282], ["Fe", "3a", 0, 0, 0.3146], ["Fe", "3a", 0, 0, 0.8152], ["Fe", "9b", 0.1666, 0.8334, 0.3973], ["Fe", "9b", 0.1673, 0.8327, 0.8994]], "relaxed_in": "r²SCAN", "starting_structure": "a calculated one, made by putting other elements into a structure from the Materials Project or the Crystallography Open Database and relaxing it with the learned potential PET-OMat"}, "values": {"plasma_frequency_eV": 2.76, "rms_fermi_velocity_1e5_m_per_s": 2.28, "resistivity_times_mean_free_path_1e-16_ohm_m2": 17.6, "lowest_plasma_frequency_eV": 2.48, "highest_plasma_frequency_eV": 2.89, "resistivity_times_mean_free_path_along_best_axis_1e-16_ohm_m2": 16.0, "resistivity_times_mean_free_path_along_worst_axis_1e-16_ohm_m2": 22.0, "spin_polarisation_of_current_percent": 47}, "ground_state": {"method": "r²SCAN", "program": "dft", "energy_above_hull_meV_per_atom": 45, "magnetic_order": "ferrimagnetic"}, "notes_on_the_results": {"notes": ["The plasma frequency is 2.89 eV in the ab plane and 2.48 along c, with a root mean square of 2.76.", "The resistivity times λ is 16.0 × 10⁻¹⁶ Ω m² in the ab plane and 22.0 along c, with a harmonic mean of 17.6.", "The mean plasma frequency is 2.37 eV for the majority spin and 1.42 eV for the minority spin, which add in squares. In these sums the two spins have 0.32 and 0.50 states per eV and atom, with root-mean-square velocities of 3.13 and 1.50 × 10⁵ m/s. With one relaxation time, the current's spin polarisation is 47%, in favour of the majority spin."]}, "run_times": {"this_property": ["r²SCAN single point with band energies, 18 runs (12 atoms, 500 k-points, spin-polarised): from 36 s (bands at 132 k-points) to 84 s (bands at 320 k-points) on 16 vCPUs (AMD EPYC), summing to 18 min.", "BoltzTraP2, band interpolation and Boltzmann transport, 5 runs (12 atoms): from 5 s (16 bands, 132 irreducible k-points) to 42 s (18 bands, 2,480 irreducible k-points) on 4 vCPUs (AMD EPYC), summing to 68 s.", "Together these used 4.9 vCPU-hours."]}}